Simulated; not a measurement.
{"formula": "BaAu4Ga4", "space_group": "P4_2/nmc", "property": "plasma frequency and Fermi velocity", "method": {"name": "r²SCAN", "program": "The DFT code and BoltzTraP2 26.3.1", "known_error": "In our tests on 28 metals, its plasma frequencies missed the measured ones by 13% in the median and were mostly too high, most of all in the magnets Fe and FeSn, at 1.7 and 2.6 times the measured."}, "notes": ["BoltzTraP2 interpolated the bands from 960 irreducible k-points. The sums over the Fermi surface are at 300 K, without spin–orbit coupling. The plasma frequency is Drude's, unscreened. All electrons are taken to have one mean free path λ, which isn't calculated. Correlations that make electrons heavier are left out."], "structure": {"origin_choice": 2, "cell": {"a": 6.497, "c": 8.884}, "sites": [["Ba", "2a", 0.75, 0.25, 0.75], ["Au", "8g", 0.25, 0.0378, 0.5781], ["Ga", "8g", 0.25, 0.0189, 0.8721]], "relaxed_in": "r²SCAN", "starting_structure": "a calculated one from the Alexandria database"}, "values": {"plasma_frequency_eV": 4.7, "rms_fermi_velocity_1e5_m_per_s": 6.7, "resistivity_times_mean_free_path_1e-16_ohm_m2": 16.3, "lowest_plasma_frequency_eV": 4.0, "highest_plasma_frequency_eV": 5.02, "resistivity_times_mean_free_path_along_best_axis_1e-16_ohm_m2": 14.3, "resistivity_times_mean_free_path_along_worst_axis_1e-16_ohm_m2": 22.6}, "ground_state": {"method": "r²SCAN", "program": "dft", "energy_above_hull_meV_per_atom": 4, "magnetic_order": "none"}, "notes_on_the_results": {"notes": ["The plasma frequency is 5.02 eV in the ab plane and 4.00 along c, with a root mean square of 4.70. On their own k-mesh, these sums have 0.39 states per eV and atom at the Fermi level.", "The resistivity times λ is 14.3 × 10⁻¹⁶ Ω m² in the ab plane and 22.6 along c, with a harmonic mean of 16.3."]}, "run_times": {"this_property": ["r²SCAN single point with band energies, 10 runs (18 atoms, 108 k-points): from 12 s (bands at 30 k-points) to 85 s (bands at 480 k-points) on 16 vCPUs, summing to 7.4 min.", "BoltzTraP2, band interpolation and Boltzmann transport, 5 runs (18 atoms, 8 bands): from 6 s (30 irreducible k-points) to 11 s (960 irreducible k-points) on 4 vCPUs (Intel Xeon), summing to 37 s.", "Together these used 2.0 vCPU-hours."]}}